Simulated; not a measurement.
{"fragment": "CH3C(CH3)NH", "formula": "C3H7N", "face": "CoSi(100)", "about": "Part of a network of reactions for the thermal atomic layer deposition of CoSi on itself. The slab was cut from the crystal at rev-vdW-DF2's lattice (a = 4.419 Å), and is 7.5 Å thick, with its lowest 50% of atoms held and Co and Si outermost. In rev-vdW-DF2 it had the lowest surface energy, by only 1 to 3%, of 29 endings of 6 low-index faces that aren't polar, each in its smallest cell, at chemical potentials midway between those of the film's equilibria with its two neighbouring solids. In rev-vdW-DF2's tests of this slab with Cl, CO and an adatom, a finer k-mesh than the energies' moved an energy of adsorption by up to 0.008 eV (0.5%), a wider cell (where the site was the same) by 0.005 eV (0.3%), and more held layers by 0.01 eV (0.7%), where the percentages are of those energies' mean size. The clean slab has no moment in rev-vdW-DF2, but r²SCAN+rVV10 has a magnetic state that is 20 meV an atom lower, which isn't used.", "method": "Plane-wave PAW DFT. rev-vdW-DF2 made the structures and vibrations, from starts that learned potentials proposed, and r²SCAN+rVV10, optB88-vdW and RPBE are single points on those structures. optB88-vdW is close kin to rev-vdW-DF2, so their agreement shows little, and RPBE has no dispersion, so it binds large fragments too weakly. A star marks what is adsorbed. Each fragment is alone in its cell on a clean face, where a film that grows is crowded and rough. Energies are electronic, with no zero-point energy unless they say so. The slab is Co48Si48, with its lowest 48 atoms held, in a cell of 1.17 nm² by 25 Å, with a dipole correction. Its k-mesh is 2×2 shifted for structures and 3×3 for energies, which are extrapolated from a Gaussian smearing of 0.2 eV. Each energy had a search for lower electronic states. rev-vdW-DF2's also tested for a magnet, and the other methods have spin only where it found one. Free molecules and solids were relaxed in rev-vdW-DF2 too, in cells and meshes of their own, and each method has one cutoff for them and the slab. Atoms count as bonded within 1.22 times the sum of their covalent radii plus 0.1 Å, and hollows of different stacking aren't told apart. Wavenumbers are with the slab held still, so by the reduced mass the stretch of a bond to one of its atoms is too low, by up to about half where that atom is much the lighter.", "search": "The learned potential PET-MAD relaxed 112 starts, which were made by docking it at random sites. It then tried 64 changes to the lowest. Another learned potential relaxed 144 more starts. DFT relaxed 5 of the proposed structures.", "known_errors": ["Against 9 binding energies of H, O and small molecules on Ru, Rh and Ir, derived from measurements, the mean absolute error was 0.33 eV (29% of the mean size) in rev-vdW-DF2, 0.49 (43%) in r²SCAN+rVV10, 0.33 (29%) in optB88-vdW and 0.29 (25%) in RPBE. In rev-vdW-DF2, all of them were too strong. RPBE's error is mostly that of NH₃ and two alkanes, which it binds too weakly or not at all. In rev-vdW-DF2, 7 differences between them of over 0.2 eV (0.61 on average) were 25% off, and 100% had the right sign. So rev-vdW-DF2 missed our pass mark (0.2 eV and 25%, with differences under 50% off and 85% right in sign). Trends between faces are barely tested. No measured case had a halogen, a precursor or a large ligand, or was on Mo or a compound.", "A random 75 early fragments were searched again, about three times as hard and from another seed. In rev-vdW-DF2 that found a state over 0.1 eV lower (3% of a mean formation energy) in 6 of them, by at most 0.8 eV. The larger ones among them had had about 50 to 65 starts on PET-MAD, where later ones have 112."], "adsorption_energy_eV": {"reaction": "CH3C(CH3)NH(g) → CH3C(CH3)NH*", "rev-vdW-DF2": -1.74, "r²SCAN+rVV10": -1.96, "optB88-vdW": -1.72, "RPBE": -0.63, "range": "1.33 eV, 88% of their mean size (0.24 eV without RPBE)", "signs": "agree"}, "formation_energy_eV": {"reaction": "3 CH4(g) + NH3(g) → CH3C(CH3)NH* + 4 H2(g)", "rev-vdW-DF2": 1.38, "r²SCAN+rVV10": 1.56, "optB88-vdW": 1.37, "RPBE": 2.85, "range": "1.48 eV, 83% of their mean size (0.19 eV without RPBE)", "signs": "agree"}, "desorption": {"about": "Whole, by detailed balance with an ideal gas, assuming that every collision sticks with no barrier, on 15 sites a nm². It may react sooner. The adsorbate's atoms vibrate harmonically on a rigid slab, with imaginary modes and those under 50 cm⁻¹ raised to that, which understates the entropy of what is loosely bound.", "°C": [200, 300, 400], "rev-vdW-DF2_zero_point_change_on_adsorbing_eV": 0.06, "free_energy_of_adsorption_at_10_Pa_eV": {"rev-vdW-DF2": [-0.3, -0.01, 0.27], "r²SCAN+rVV10": [-0.52, -0.23, 0.06], "optB88-vdW": [-0.28, 0.01, 0.3]}, "log10_rate_constant_per_s": {"rev-vdW-DF2": [0.8, 3.9, 6.0], "r²SCAN+rVV10": [-1.5, 2.0, 4.4], "optB88-vdW": [1.1, 4.1, 6.2], "range": [2.6, 2.1, 1.8]}, "unbound_at_this_structure_or_too_weakly_bound_for_a_rate_in": ["RPBE"]}, "in_rev-vdW-DF2": {"bonded": "C to 1 Co; N to 1 Co and 1 Si", "bonds_to_the_slab_Å": {"C5–Co(s)": [2.06], "N10–Si(s)": [1.87], "N10–Co(s)": [2.01]}, "own_bonds_Å": {"C1–C5": 1.51, "C5–C6": 1.51, "C5–N10": 1.4}, "bader_charge_e": -0.59, "bader_charges_e": {"C1": 0.03, "C5": 0.29, "C6": 0.03, "N10": -1.36}, "work_function_eV": {"clean": 4.79, "with_it": 4.2}, "d_band_centre_of_the_bonded_atoms_when_clean_eV": -1.05, "largest_move_of_a_slab_atom_Å": 0.15, "wavenumbers_cm-1": "74 116 154 222 241 257 272 371 409 469 587 782 843 925 964 1001 1046 1129 1271 1306 1349 1363 1408 1420 1429 1443 2899 2905 2976 2979 3014 3027 3292", "poses_and_their_eV_above_it_on_the_structures_mesh": [["C to 1 Co; N to 1 Co and 1 Si", 0.0], ["N to 1 Co", 0.11], ["C to 1 Co; N to 1 Co and 1 Si", 0.11]], "structure_Å": "C1 0.00 0.00 2.58; H2 0.78 -0.50 1.99; H3 0.10 -0.31 3.63; H4 0.17 1.09 2.53; C5 -1.38 -0.35 2.09; C6 -2.49 0.10 3.02; H7 -3.48 -0.24 2.69; H8 -2.30 -0.28 4.04; H9 -2.51 1.20 3.08; N10 -1.57 -1.61 1.51; H11 -2.48 -2.05 1.73; Co(s) -1.77 -0.23 0.07; Si(s) -0.66 -2.41 0.07"}, "run_times": ["a search for a fragment's poses with the learned potential PET-MAD (107 atoms): 564 s on 16 vCPUs (AMD EPYC).", "relaxations with a learned potential, and not DFT (107 atoms): 36 s on one shared H100.", "rev-vdW-DF2 relaxation of a slab, 6 runs (96 to 107 atoms): 26 to 980 s each on 16 vCPUs (AMD EPYC, Intel Xeon).", "rev-vdW-DF2 single point on a slab, with a search for lower electronic states, 3 runs (96 to 107 atoms): 18 to 381 s each on 16 vCPUs (AMD EPYC).", "r²SCAN+rVV10 single point on a slab, with a search for lower electronic states, 2 runs (96 to 107 atoms): 161 to 173 s each on 16 vCPUs (AMD EPYC).", "optB88-vdW single point on a slab, with a search for lower electronic states, 2 runs (96 to 107 atoms): 42 to 93 s each on 16 vCPUs (AMD EPYC).", "RPBE single point on a slab, with a search for lower electronic states, 2 runs (96 to 107 atoms): 36 to 128 s each on 16 vCPUs (AMD EPYC, Intel Xeon).", "rev-vdW-DF2 force constants of an adsorbate by finite differences in the DFT code, 2 runs (107 atoms): 485 to 2,740 s each on 16 vCPUs (AMD EPYC, Intel Xeon)."]}